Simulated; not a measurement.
{"formula": "KGeVTe3", "space_group": "P2_1/m", "property": "magnetic ordering temperature, exchange couplings and magnons", "method": {"name": "r²SCAN+rVV10 fit to collinear orders' energies, with a classical Monte Carlo", "program": "The DFT code and UppASD 6.0.2", "known_error": "On insulators in our tests, it came within a quarter of the measured ordering temperature for 8 of 17, and was mostly too high."}, "notes": ["The couplings are from the energies of collinear orders, with the relaxed crystal held. 12 runs were made, in cells of up to 24 atoms. The k-meshes have 30 to 60 points.", "The Curie–Weiss temperature is much rougher than an ordering temperature, and can have the wrong sign where couplings compete.", "A coupling's neighbours are the number of such pairs that an atom of its first site has, on average.", "The model lacks the coupling between spins two steps apart along a row of neighbours that repeats every 4.05 Å. Where other fits of ours had such a coupling, it made 23 of 149 otherwise stable orders unstable, so a spiral isn't ruled out for the crystal.", "With the same couplings, quantum spins S would have mean-field and Curie–Weiss temperatures (S + 1)/S times as large as these classical ones.", "The values leave out spin–orbit coupling.", "The remaining notes are on the crystal's structure and ground state.", "r²SCAN+rVV10 can choose the wrong magnetic order, or give one to a crystal that really has none."], "caution": "Some of these results are doubtful; see the notes after them.", "structure": {"cell": {"a": 8.862, "b": 4.054, "c": 11.078, "beta": 113.97}, "sites": [["K", "2e", 0.0668, 0.25, 0.2782], ["Ge", "2e", 0.4303, 0.25, 0.5483], ["V", "2e", 0.5239, 0.25, 0.1328], ["Te", "2e", 0.2789, 0.25, 0.8942], ["Te", "2e", 0.6486, 0.25, 0.7958], ["Te", "2e", 0.7583, 0.25, 0.411]], "relaxed_in": "r²SCAN+rVV10", "starting_structure": "a calculated one from the Alexandria database"}, "values": {"curie_temperature_K": 157, "mean_field_temperature_K": 874, "curie_weiss_temperature_K": 874, "model_keeps_the_order": true, "magnon_bandwidth_meV": 384, "mean_spins_with_what_they_induce_μB": {"V": 2.0}, "chief_couplings": [{"pair": "V–V", "distance_Å": 3.45, "neighbours": 2, "J_meV": 93.1}, {"pair": "V–V", "distance_Å": 4.05, "neighbours": 2, "J_meV": 17.0}, {"pair": "V–V", "distance_Å": 8.56, "neighbours": 2, "J_meV": 2.8}]}, "ground_state": {"method": "r²SCAN+rVV10", "program": "dft", "energy_above_hull_meV_per_atom": 48, "magnetic_order": "ferromagnetic"}, "notes_on_the_results": {"notes": ["They are fitted to E = −Σ J e·e over pairs of unit vectors, so a positive J favours parallel spins. There are 4 couplings, out to 8.8 Å, which take in those of longer bonds. Of the couplings, 1 is too small to tell from none, and taken as none. The fit has no separate term for one bond within that reach, at 6.69 Å, so its coupling is either missing or taken in by others. The fit misses the energies by 1.3 meV per spin, where those energies span 190 meV per spin.", "All of one atom's couplings add up to: V +226 meV.", "In the model this order is stable against every small turn, so no spiral, canting or other order lies lower.", "In one direction its order has next to no stiffness, since its layers or chains are hardly coupled or since couplings cancel, and a lone layer or chain of such spins never quite orders. So the Monte Carlo's figure is only an estimate: the temperature at which the order spreads across the finite sample that was simulated, or across one of its layers. Whether and where the real crystal orders would depend on its anisotropy and on quantum fluctuations, which are left out.", "The magnons are from linear spin-wave theory without anisotropy, and some spins twist almost freely, at least in one direction, so no stiffness is given for the long waves.", "The remaining notes are on the crystal's structure and ground state.", "Calculated moments can open a gap as narrow as this crystal's in one that is really a metal, as r²SCAN's do in TaSe₂, though a real gap may also be wider."]}, "run_times": {"this_property": ["r²SCAN+rVV10 single point, 12 runs (spin-polarised): from 11 s (12 atoms, 60 k-points) to 64 s (24 atoms, 30 k-points) on 16 vCPUs (Intel Xeon), summing to 4.8 min.", "UppASD, classical Heisenberg Monte Carlo temperature scan with the model's ground state and spin waves (2 spins and 6 couplings per cell, supercells of some thousands of spins): 19 s on 16 vCPUs (AMD EPYC).", "Together these used 82 vCPU-minutes."]}}